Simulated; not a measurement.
{"formula": "ScZrCu", "space_group": "I4mm", "property": "optical response and colour of a metal", "method": {"name": "r²SCAN", "program": "dft", "known_error": "In our tests on 21 metals, its reflectance near 633 nm missed the measured one by 4 percentage points in the median, but by 19 to 28 in copper, TiN and AuAl₂, and in an earlier test by 38 in VN."}, "notes": ["The spectrum is that of independent particles, without local fields or spin–orbit coupling. The free electrons' damping isn't calculated, but taken as 0.1 eV. The transitions between bands are smeared by 0.1 eV, and their lifetimes, which would smooth peaks and dips, are left out.", "A reflectance is a flat surface's at normal incidence, and the colour is that of its mirror reflection in daylight. They and ε are means over polarisations. The film is free-standing and has that mean ε, and the sunlight is AM1.5G. The sphere is far smaller than the wavelength, and a value for a range is a mean over photon energy. The dip is the lowest clear local minimum from 390 to 750 nm, and its place is only rough.", "r²SCAN puts the filled d bands of Cu too high, so any transitions from them begin too low, in a true metal by some tenths of an eV. These are the figures of the magnetic order that is given, and can change much with that order. The plasma energy and colour can be far off if the moments are false.", "The lowest plasmon is taken as the first energy at which ε₁ rises through zero with an ε₂ under 2, or under 5 if that zero is sharp. The strongest peak of energy loss can lie far higher. Over 8 eV ε₁ often grazes zero, so the plasmon can be many eV wide, and another zero could have counted. Its energy hasn't been tested against measurement."], "caution": "The crystal's structure or ground state is in some doubt; see the notes after the results.", "values": {"unscreened_plasma_energy_of_free_electrons_eV": 3.28, "least_unscreened_plasma_energy_over_polarisations_eV": 2.27, "polarisation_of_plasmon_and_onset": "across c", "lowest_plasmon_eV": 14.35, "interband_onset_eV": null, "reflectance_percent": {"450 nm": 58, "550 nm": 60, "633 nm": 57, "650 nm": 56}, "permittivity_at_633_nm": {"ε1": -1.0, "ε2": 23}, "dip_in_reflectance": {"wavelength_nm": 740, "reflectance_percent": 56}, "interband_ε2": {"0.5 eV": 53, "0.75 eV": 50, "1 eV": 42, "1.25 eV": 36, "1.5 eV": 22, "2 eV": 23, "3 eV": 8.9, "5 eV": 7.7}, "plasmonic_quality_−ε1/ε2_at_633_nm": 0.04, "colour_CIELAB": {"L*": 81, "a*": -2, "b*": 2, "C*": 3}, "sunlight_absorbed_by_an_opaque_piece_percent": 40, "daylight_through_a_10_nm_film_percent": 22, "width_of_hyperbolic_range_eV": 0.0, "absorption_of_a_small_sphere_in_water_um2_per_um3": {"400 to 700 nm": 19, "700 to 1350 nm": 5.2}, "mean_interband_ε2_from_800_to_2500_nm": 40}, "structure": {"cell": {"a": 3.182, "c": 11.454}, "sites": [["Sc", "2a", 0, 0, 0], ["Zr", "2a", 0, 0, 0.2997], ["Cu", "2a", 0, 0, 0.647]], "relaxed_in": "r²SCAN", "starting_structure": "a calculated one from the Open Quantum Materials Database"}, "ground_state": {"method": "r²SCAN", "program": "dft", "energy_above_hull_meV_per_atom": 84, "magnetic_order": "ferromagnetic"}, "notes_on_the_results": {"notes": ["The free electrons' plasma energy is 3.28 eV (3.7 across c and 2.3 along c). The plasmon is given for light polarised across c, where the crystal conducts best. That polarisation's ε₁ first rises through zero at 1.47 eV, but with an ε₂ of 21 that is too damped to count as a plasmon. The lowest zero that is sharp, or has little loss, is the plasmon at 14.35 eV.", "Up to 8 eV, the mean ε₂ of the transitions between bands has a local peak of 6.1 at 6.8 eV. For light polarised across c, the ε₂ of the transitions between bands is already over 1 at 0.3 eV, the lowest energy that is looked at, so no onset is given. A clear window, in which it stays under 1 just above the plasmon, is looked for only where the plasmon lies under 5 eV.", "At 633 nm, by axis, ε is 1.7 + 22i across c and −6.3 + 25i along c. Depending on the polarisation, it reflects 54% across c and 62% along c, a contrast of 8 points.", "The absorption of a small sphere of it in water has no strong, clear peak between 0.5 and 5 eV, but rises to 66 μm² per μm³ by 5 eV. The sphere's plasmon needs ε₁ near −3.5 and a small ε₂.", "From 0.3 eV, the lowest energy that is looked at, to 1.16 eV, ε₁ is negative for one polarisation and positive for another, and that is the widest of several such stretches. But to count as hyperbolic it has to be larger in size than ε₂ in both, and no such range is 0.05 eV wide. Within that stretch it comes nearest at 0.53 eV, where ε is −23 + 59i across c and 24 + 59i along c.", "The remaining notes are on the crystal's structure and ground state.", "DFT often gives a metal weak moments that the real one lacks, so this one's may not be real."]}, "run_times": {"this_property": ["r²SCAN single point with independent-particle optics (3 atoms, 3,888 k-points, 50 bands, k·p interpolation between the k-points, spin-polarised): 4.1 min on 4 vCPUs (Intel Xeon)."]}}